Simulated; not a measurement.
{"formula": "MgPt9In2", "space_group": "P4/mmm", "property": "Bader charges", "method": {"name": "r²SCAN, with Bader's analysis of the density", "program": "our DFT code", "known_error": "In our tests on over 100 crystals, our DFT code's and VASP's mean charges of an element differed by 0.01 e in the median, and by about 0.3 e at most, in perchlorates, where our DFT code's match a calculation with all the electrons."}, "notes": ["Sites are numbered by element in the order of the structure's list, and are given only where an element's atoms differ by 0.05 e or more.", "A Bader charge is not an oxidation state: in a salt it's usually smaller, and in an alloy it also counts how the atoms share the space.", "Our own script averages the atoms' charges, and gives any maximum of the density on a bond between two like atoms of a non-metal or metalloid to those atoms.", "Electrons between the atoms, as in an electride, count as an atom's unless the density has a maximum there.", "The values leave out spin–orbit coupling."], "values": {"mean_charges_e": {"Mg": 1.66, "Pt": -0.44, "In": 1.15}, "charges_of_unlike_sites_e": {"Pt1": -0.48, "Pt2": -0.38, "Pt3": -0.41, "Pt4": -0.47}, "mean_basin_volumes_Å3": {"Mg": 4.9, "Pt": 17.7, "In": 12.7}}, "structure": {"cell": {"a": 3.984, "c": 11.972}, "sites": [["Mg", "1a", 0, 0, 0], ["Pt", "1c", 0.5, 0.5, 0], ["Pt", "2e", 0, 0.5, 0.5], ["Pt", "2h", 0.5, 0.5, 0.3306], ["Pt", "4i", 0, 0.5, 0.161], ["In", "2g", 0, 0, 0.3308]], "relaxed_in": "r²SCAN", "starting_structure": "a calculated one from the Alexandria database"}, "ground_state": {"method": "r²SCAN", "program": "our DFT code", "energy_above_hull_meV_per_atom": 2, "magnetic_order": "none"}, "run_times": {"this_property": ["Our DFT code, r²SCAN single point with Bader charges (12 atoms, 486 k-points): 39 s on 4 vCPUs (AMD EPYC)."]}}